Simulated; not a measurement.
{"formula": "AgAuIn2S4", "space_group": "I-42m", "property": "infrared spectrum", "method": {"name": "r²SCAN+rVV10, from the harmonic vibrations at Γ and the Born charges, with the response to a field in r²SCAN", "program": "dft", "known_error": "In our tests of r²SCAN on 200 measured infrared and Raman lines of 41 crystals, half of the frequencies were within 1.6% and nine in ten within 7%, soft ones worst, but no intensity was compared with a measurement."}, "notes": ["By symmetry, the optical modes are 2A1 + 2B1, seen in Raman spectra alone; 4B2 + 6E, seen in both Raman and infrared spectra; and A2, seen in neither.", "Only a few kinds of bond are examined in naming a mode's motion, so it may also stretch others.", "The lines are at their harmonic, transverse frequencies, and a negative one is imaginary. Stability away from Γ wasn't calculated. Intensities are areas, averaged over directions and for a mole of the formula as it's written. A relative one has the largest as 100, and is null where symmetry forbids the line. Brackets give the direction of the field that is absorbed. Only the main shares of the kinetic energy are given.", "The remaining notes are on the crystal's structure and ground state.", "The ground state's two gaps alone don't show whether spin–orbit coupling has inverted the bands.", "r²SCAN+rVV10 puts Cu's and Ag's filled d levels too high, so such a compound's gap is typically 0.6 to 1.1 eV too narrow, and can close."], "caution": "Some of these results are doubtful; see the notes after them.", "structure": {"cell": {"a": 5.677, "c": 11.906}, "sites": [["Ag", "2a", 0, 0, 0], ["Au", "2b", 0, 0, 0.5], ["In", "4d", 0, 0.5, 0.25], ["S", "8i", 0.2477, 0.2477, 0.3729]], "relaxed_in": "r²SCAN+rVV10", "starting_structure": "a calculated one from the Alexandria database"}, "values": {"infrared_active_lines": 10, "strongest_line_cm-1": null}, "ground_state": {"method": "r²SCAN+rVV10", "program": "dft", "energy_above_hull_meV_per_atom": 94, "magnetic_order": "none"}, "notes_on_the_results": {"notes": ["In r²SCAN+rVV10 the least direct gap is only 0.13 eV, under our limit of 0.3 eV, below which the response to a field may not be converged. So the spectrum's numbers are only as calculated, and the instability is unsure too. None but the number of lines counts as a value.", "The second strongest line, at 299 cm⁻¹, is 100% as strong as the strongest, so a small error could make them change places.", "The Born charges, as means over directions and each element's atoms, are 1.24 for Ag, 1.69 for Au, 2.90 for In and −2.18 for S. A line's dipole needn't follow from the mean Born charges, since their principal values run from −3.02 to −1.61 for S.", "An imaginary frequency means that in r²SCAN+rVV10 the crystal would distort along that vibration. Moving the atoms along the vibration at 33i cm⁻¹ would lower the space group to Cm or C2, or further, depending on how its components are combined.", "Spin–orbit coupling more than halves the gap in r²SCAN+rVV10, so these values, which leave it out, may be far off."]}, "run_times": {"this_property": ["r²SCAN+rVV10 finite-difference Γ-point phonons with their ground state, 2 runs (8 atoms): 79 s (200 k-points) and 9.1 min (864 k-points) on 16 vCPUs (Intel Xeon).", "r²SCAN DFPT permittivity and Born charges with their ground state (8 atoms, 200 k-points, 600-point k-mesh for the density and further k-points of its own for the field's response): 97 s on 16 vCPUs (Intel Xeon).", "Together these used 3.2 vCPU-hours."]}}